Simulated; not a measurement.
{"formula": "PdSi3P2", "space_group": "P1", "property": "relaxed structure and formation energy", "method": {"name": "r²SCAN", "program": "dft", "known_error": "On compounds other than oxides and halides in our tests, it missed measured formation enthalpies by 0.06 eV per atom and volumes by 1.6% on average. Its competing phases and elements may have used any of our builds. Put on one zero, their energies agreed within 0.13 meV per atom in nine of ten, but about one magnetic run in fifty ended in another state."}, "notes": ["A learned potential took the relaxation's first steps, and DFT finished it. No distortion of lower symmetry was looked for, except any that an order of spins or orbitals brings, so the crystal may be unstable against one.", "The hull is built from a list of measured and predicted phases of these elements, in the same method. Most of those were relaxed by a learned potential and then loosely by DFT, which in a few left the potential's cell as it was.", "In our tests the cohesive energies of 22 transition metals missed by 0.4 eV per atom on average, and a compound carries its elements' errors in proportion.", "A label such as Pd1 counts that element's sites, in the structure's order.", "The formation energy is relative to fcc Pd (ferromagnetic in r²SCAN, unlike the real metal; the moments lower that metal by about 10 meV per Pd atom), diamond Si and black P (measured enthalpies usually start from red P or else from white P, which lies higher).", "Our list of phases has no other structure of this formula, so none was compared."], "caution": "Some of these results are doubtful; see the notes after them.", "values": {"formation_energy_eV_per_atom": -0.285, "energy_above_hull_meV_per_atom": 7, "cohesive_energy_eV_per_atom": 4.43, "band_gap_eV": 0.11, "gap_is_direct": false, "least_direct_gap_eV": 0.79, "density_g_per_cm3": 4.07, "volume_Å3_per_atom": 17.2, "magnetic_order": "none", "dimensions_of_bonding": 3, "is_polar": true, "nearest_neighbours_Å": {"Si–P": 2.24, "Si–Si": 2.36, "Pd–Si": 2.37}, "neighbours": {"Pd1 and Pd2": "4 Si at 2.37 to 2.46 Å and 2 P at 2.45 to 2.52 Å", "Si1, Si3 and Si6": "3 P at 2.24 to 2.29 Å and 1 Pd at 2.37 to 2.46 Å [SiP₃, with angles of 95 to 118°]", "Si2": "1 P at 2.31 Å, 1 Si at 2.36 Å and 2 Pd at 2.42 and 2.43 Å [2 more P at 3.40 to 3.48 Å]", "Si4": "2 P at 2.29 and 2.32 Å, 1 Si at 2.37 Å and 1 Pd at 2.39 Å", "Si5": "2 Si at 2.36 and 2.37 Å and 2 Pd at 2.45 and 2.46 Å", "P1, P3 and P4": "3 Si at 2.24 to 2.29 Å and 1 Pd at 2.45 to 2.52 Å", "P2": "3 Si (1 at 2.28, 1 at 2.31 and 1 at 2.32 Å) and 1 Pd at 2.47 Å"}, "shortest_distances_of_other_pairs_Å": {"Pd–Pd": 3.78}, "lowest_mixture_of_other_formulas": [{"formula": "SiP", "space_group": "Cmc2_1", "share_of_atoms": 0.667, "formation_energy_eV_per_atom": -0.182, "structure_is_from": "the Materials Project"}, {"formula": "Pd2Si", "space_group": "P-62m", "share_of_atoms": 0.25, "formation_energy_eV_per_atom": -0.683, "structure_is_from": "the Materials Project"}, {"formula": "Si", "share_of_atoms": 0.083}], "energy_above_that_mixture_meV_per_atom": 7}, "structure": {"cell": {"a": 4.85, "b": 5.545, "c": 8.098, "alpha": 91.87, "beta": 93.23, "gamma": 108.1}, "sites": [["Pd", "1a", 0, 0, 0], ["Pd", "1a", 0.1436, 0.2787, 0.4409], ["Si", "1a", 0.2051, 0.736, 0.8371], ["Si", "1a", 0.32, 0.0296, 0.2464], ["Si", "1a", 0.4994, 0.3067, 0.6749], ["Si", "1a", 0.7111, 0.6155, 0.111], ["Si", "1a", 0.8085, 0.2443, 0.1962], ["Si", "1a", 0.8124, 0.8882, 0.5132], ["P", "1a", 0.3404, 0.4058, 0.921], ["P", "1a", 0.4399, 0.6766, 0.3257], ["P", "1a", 0.6425, 0.9798, 0.7578], ["P", "1a", 0.9401, 0.5543, 0.6038]], "relaxed_in": "r²SCAN", "before_relaxation": {"source": "a calculated one from the Alexandria database", "space_group": "P1", "cell": {"a": 4.864, "b": 5.565, "c": 8.143, "alpha": 91.75, "beta": 93.29, "gamma": 108.05}, "sites": [["Pd", "1a", 0, 0, 0], ["Pd", "1a", 0.1441, 0.2777, 0.4425], ["Si", "1a", 0.2048, 0.7344, 0.8382], ["Si", "1a", 0.3203, 0.0281, 0.2477], ["Si", "1a", 0.4993, 0.3052, 0.6766], ["Si", "1a", 0.7123, 0.6151, 0.1128], ["Si", "1a", 0.809, 0.2428, 0.1971], ["Si", "1a", 0.8115, 0.8854, 0.5135], ["P", "1a", 0.3415, 0.4042, 0.9229], ["P", "1a", 0.4387, 0.674, 0.3262], ["P", "1a", 0.6433, 0.977, 0.7587], ["P", "1a", 0.9409, 0.5518, 0.605]]}}, "notes_on_the_results": {"notes": ["With a gap as narrow as this crystal's, r²SCAN can put the wrong valley lowest, as it does in Ge.", "Through their 3 P, Si1, Si3 and Si6 each share corners with 6 Si (Si–P–Si 96 to 121°). Through its 1 P, Si2 shares corners with 2 Si (Si–P–Si 96 to 102°). Through its 2 P, Si4 shares corners with 4 Si (Si–P–Si 99 to 113°). That count leaves out Pd.", "The relaxed crystal is itself among the listed phases, one built by analogy with a form of PtSi₃P₂.", "No moments survive from a start with parallel spins.", "The band gap is indirect, from a point near k = (−0.58, 0.36, 0.19) to Γ. The least direct gap lies at a point near k = (0.29, 0.07, −0.51). Here k is in the reciprocal axes of the conventional cell.", "In r²SCAN, a gap as narrow as this crystal's is often half the real one, or less."]}, "run_times": {"relaxation_and_ground_state": ["The learned potential PET-MAD, first guess at the structure, which DFT may not use (12 atoms): 13 s on 4 vCPUs (AMD EPYC).", "r²SCAN single point, 3 runs (12 atoms, 60 k-points): from 15 s (light settings) to 27 s (spin-polarised) on 4 vCPUs (AMD EPYC), summing to 61 s.", "r²SCAN single point, 2 runs (12 atoms, 192 k-points): 13 to 14 s each on 16 vCPUs (AMD EPYC).", "r²SCAN relaxation (12 atoms, 100 k-points, 6 steps): 16 s on 16 vCPUs (AMD EPYC).", "r²SCAN single point with band energies, 5 runs (12 atoms, 120 k-points): from 13 s (bands at 30 k-points) to 22 s (bands at 346 k-points) on 16 vCPUs (AMD EPYC), summing to 80 s.", "Together these used 38 vCPU-minutes."]}}